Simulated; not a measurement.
{"formula": "Li3Sc2HfS6", "space_group": "C2/m", "property": "orbital make-up of the electronic states", "method": {"name": "r²SCAN, with Löwdin's projections of the states", "program": "our DFT code", "known_error": "In our tests on 61 crystals, our DFT code and VASP agreed within 0.05 eV on a centre and 1 point on a share nine times in ten, but another choice of orbitals often changes a share by 10 to 60% of itself, and typically moves a centre by 0.1 eV, or by 0.3 for an early metal's d and 0.7 for a metal's p."}, "notes": ["Our DFT code projects the states on free atoms' orbitals, made orthogonal by Löwdin's method, and our own script averages over energy, so counts and shares are approximate.", "A shell's centre is the mean energy of the middle 80% of its filled states, over all its element's atoms, and its marks are the means around their 10% and 90% points. Its count includes its share of the bonds, so a formally empty shell has one too.", "Energies are from the Fermi level, and states are counted down to −17 eV. A shell may have gaps between its marks, so its centre is a mean and needn't be a level. Weight in a distant band can pull a mark far out, and the centre too.", "Densities of states are of both spins, and are converged to about 5%, except beside narrow peaks and in dips. Those at the Fermi level are averaged over about 0.1 eV, so beside a steep edge they take in its tail.", "The rest of the states lies in shells that aren't named, such as most elements' outer s, or in no orbital, as between the atoms. Most metals' empty p shells aren't projected on, so their neighbours' counts and shares take in part of that weight.", "The d shell of Sc is wide enough to take in part of the neighbours' states, so its weight in the filled states and at the Fermi level can be too high.", "These states are calculated without spin–orbit coupling, which would split Hf 5d."], "structure": {"cell": {"a": 6.332, "b": 10.967, "c": 6.465, "beta": 109.08}, "sites": [["Li", "2a", 0, 0, 0], ["Li", "4g", 0, 0.3338, 0], ["Sc", "4h", 0, 0.1668, 0.5], ["Hf", "2d", 0, 0.5, 0.5], ["S", "4i", 0.2515, 0, 0.7427], ["S", "8j", 0.2459, 0.3353, 0.7434]], "relaxed_in": "r²SCAN", "starting_structure": "a calculated one from the Alexandria database"}, "values": {"filled_shells": {"Sc 3d": {"electrons_per_atom": 1.7, "centre_eV": null, "lower_mark_eV": null, "upper_mark_eV": -0.7}, "Hf 5d": {"electrons_per_atom": 2.7, "centre_eV": null, "lower_mark_eV": null, "upper_mark_eV": -1.7}, "S 3p": {"electrons_per_atom": 4.9, "centre_eV": -4.55, "lower_mark_eV": -6.1, "upper_mark_eV": -3.2}}, "states_at_the_fermi_level_per_eV_per_atom": 0.29, "mean_states_per_eV_per_atom_in_ranges_from_the_fermi_level": {"−1.5 to 0 eV": 0.056, "−0.3 to 0 eV": 0.21, "0 to 0.3 eV": 0.34, "0 to 1.5 eV": 0.49}, "shares_at_the_fermi_level_percent": {"Sc 3d": 51, "Hf 5d": 29, "S 3p": 12, "the rest": 8}, "states_at_the_fermi_level_per_eV_per_atom_of_its_element": {"Sc 3d": 0.89, "Hf 5d": 1.03, "S 3p": 0.069}}, "ground_state": {"method": "r²SCAN", "program": "our DFT code", "energy_above_hull_meV_per_atom": 10, "magnetic_order": "none"}, "notes_on_the_results": {"notes": ["Part of Sc 3d lies far down, among the s bands, which pull its lower mark down to −10.8 eV, and can pull its centre too, which comes out at −4.46 eV, so neither is given as a value.", "Part of Hf 5d lies far down, among the s bands, which pull its lower mark down to −13.0 eV, and can pull its centre too, which comes out at −5.60 eV, so neither is given as a value.", "Within 1.5 eV of the Fermi level the density of states, per eV and atom and averaged over about 0.1 eV, is highest (0.67) at +0.65 eV. Unaveraged, it is under 0.002, as in a gap or a very light band, from about −2.33 to −0.58 eV.", "The remaining notes are on the crystal's structure and ground state.", "The ground state's Fermi level lies about 0.6 eV above a gap of about 1.8 eV, with 1 electron between them for every 12 atoms."]}, "run_times": {"this_property": ["Our DFT code, r²SCAN single point with density of states (12 atoms, 294 k-points, 1,859-point k-mesh for the density of states): 36 s on 16 vCPUs (Intel Xeon)."]}}